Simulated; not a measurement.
{"formula": "YNi2Ge3", "space_group": "I4/mmm", "property": "optical response and colour of a metal", "method": {"name": "r²SCAN", "program": "dft", "known_error": "In our tests on 21 metals, its reflectance near 633 nm missed the measured one by 4 percentage points in the median, but by 19 to 28 in copper, TiN and AuAl₂, and in an earlier test by 38 in VN."}, "notes": ["The spectrum is that of independent particles, without local fields or spin–orbit coupling. The free electrons' damping isn't calculated, but taken as 0.1 eV. The transitions between bands are smeared by 0.1 eV, and their lifetimes, which would smooth peaks and dips, are left out.", "A reflectance is a flat surface's at normal incidence, and the colour is that of its mirror reflection in daylight. They and ε are means over polarisations. The film is free-standing and has that mean ε, and the sunlight is AM1.5G. The sphere is far smaller than the wavelength, and a value for a range is a mean over photon energy. The dip is the lowest clear local minimum from 390 to 750 nm, and its place is only rough.", "The lowest plasmon is taken as the first energy at which ε₁ rises through zero with an ε₂ under 2, or under 5 if that zero is sharp. The strongest peak of energy loss can lie far higher. Over 8 eV ε₁ often grazes zero, so the plasmon can be many eV wide, and another zero could have counted. Its energy hasn't been tested against measurement."], "values": {"unscreened_plasma_energy_of_free_electrons_eV": 4.31, "least_unscreened_plasma_energy_over_polarisations_eV": 3.61, "polarisation_of_plasmon_and_onset": "across c", "lowest_plasmon_eV": 16.58, "interband_onset_eV": null, "reflectance_percent": {"450 nm": 47, "550 nm": 45, "633 nm": 49, "650 nm": 49}, "permittivity_at_633_nm": {"ε1": -1.4, "ε2": 15}, "dip_in_reflectance": {"wavelength_nm": 390, "reflectance_percent": 44}, "interband_ε2": {"0.5 eV": 69, "0.75 eV": 41, "1 eV": 29, "1.25 eV": 22, "1.5 eV": 20, "2 eV": 14, "3 eV": 12, "5 eV": 9.9}, "plasmonic_quality_−ε1/ε2_at_633_nm": 0.09, "colour_CIELAB": {"L*": 74, "a*": 3, "b*": 0, "C*": 3}, "sunlight_absorbed_by_an_opaque_piece_percent": 43, "daylight_through_a_10_nm_film_percent": 32, "width_of_hyperbolic_range_eV": 0.0, "absorption_of_a_small_sphere_in_water_um2_per_um3": {"400 to 700 nm": 16, "700 to 1350 nm": 6.8}, "mean_interband_ε2_from_800_to_2500_nm": 33}, "structure": {"cell": {"a": 4.038, "c": 24.057}, "sites": [["Y", "4e", 0, 0, 0.1529], ["Ni", "4d", 0, 0.5, 0.25], ["Ni", "4e", 0, 0, 0.4009], ["Ge", "4e", 0, 0, 0.3031], ["Ge", "8g", 0, 0.5, 0.0516]], "relaxed_in": "r²SCAN", "starting_structure": "a calculated one, made by putting other elements into a structure from the Materials Project or the Crystallography Open Database and relaxing it with the learned potential PET-OMat"}, "ground_state": {"method": "r²SCAN", "program": "dft", "energy_above_hull_meV_per_atom": 12, "magnetic_order": "none"}, "notes_on_the_results": {"notes": ["The free electrons' plasma energy is 4.31 eV (4.6 across c and 3.6 along c). The plasmon is given for light polarised across c, where the crystal conducts best. That polarisation's ε₁ first rises through zero at 1.43 eV, but with an ε₂ of 23 that is too damped to count as a plasmon. The lowest zero that is sharp, or has little loss, is the plasmon at 16.58 eV.", "For light polarised across c, the ε₂ of the transitions between bands is already over 1 at 0.3 eV, the lowest energy that is looked at, so no onset is given. A clear window, in which it stays under 1 just above the plasmon, is looked for only where the plasmon lies under 5 eV.", "At 633 nm, by axis, ε is −4.2 + 18i across c and 4.3 + 8.3i along c. Depending on the polarisation, it reflects 57% across c and 33% along c, a contrast of 24 points.", "The absorption of a small sphere of it in water has no strong, clear peak between 0.5 and 5 eV, but rises to 48 μm² per μm³ by 5 eV. The sphere's plasmon needs ε₁ near −3.5 and a small ε₂.", "From 2.70 eV to 3.53 eV, ε₁ is negative for one polarisation and positive for another, and that is the widest of several such stretches. But to count as hyperbolic it has to be larger in size than ε₂ in both, and no such range is 0.05 eV wide. Within that stretch it comes nearest at 2.96 eV, where ε is −1.6 + 14i across c and 4.6 + 9.9i along c."]}, "run_times": {"this_property": ["r²SCAN single point with independent-particle optics (12 atoms, 324 k-points, 162-point k-mesh for the optics, 181 bands, k·p interpolation between the k-points): 2.3 min on 4 vCPUs (AMD EPYC)."]}}